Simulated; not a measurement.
{"formula": "BaMgAuSn2", "space_group": "I-4m2", "property": "relaxed structure and formation energy", "method": {"name": "r²SCAN", "program": "dft", "known_error": "On alloys and other crystals with few anions or none in our tests, it missed measured formation enthalpies by 0.05 eV per atom and volumes by 1.5% on average. Its competing phases and elements may have used any of our builds. Put on one zero, their energies agreed within 0.13 meV per atom in nine of ten, but about one magnetic run in fifty ended in another state."}, "notes": ["A learned potential took the relaxation's first steps, and DFT finished it. No distortion of lower symmetry was looked for, except any that an order of spins or orbitals brings, so the crystal may be unstable against one.", "The values with spin–orbit coupling rest on a further run, with no atom moved. All the others leave it out.", "The hull is built from a list of measured and predicted phases of these elements, in the same method. Most of those were relaxed by a learned potential and then loosely by DFT, which in a few left the potential's cell as it was.", "In our tests the cohesive energies of 22 transition metals missed by 0.4 eV per atom on average, and a compound carries its elements' errors in proportion.", "The states at the Fermi level are averaged over about 0.1 eV.", "The formation energy is relative to bcc Ba, hcp Mg, fcc Au and grey Sn.", "Our list of phases has no other structure of this formula, so none was compared.", "r²SCAN puts grey tin, the reference for Sn, about 0.1 eV per atom too far below white tin, the metal (against the real difference in Mehl et al., arXiv:2010.07168). So a metal's formation energy can be about 0.1 eV too high for each Sn atom, as our fit to measured intermetallics also finds, with a wide scatter. That changes its energy above the hull only where elemental Sn is a competing phase."], "structure": {"cell": {"a": 4.759, "c": 12.123}, "sites": [["Ba", "2a", 0, 0, 0], ["Mg", "2c", 0, 0.5, 0.25], ["Au", "2d", 0, 0.5, 0.75], ["Sn", "4e", 0, 0, 0.3802]], "relaxed_in": "r²SCAN", "before_relaxation": {"source": "a calculated one from the Alexandria database", "space_group": "I-4m2", "cell": {"a": 4.799, "c": 12.18}, "sites": [["Ba", "2a", 0, 0, 0], ["Mg", "2c", 0, 0.5, 0.25], ["Au", "2d", 0, 0.5, 0.75], ["Sn", "4e", 0, 0, 0.3798]]}}, "values": {"formation_energy_eV_per_atom": -0.608, "energy_above_hull_meV_per_atom": 54, "cohesive_energy_eV_per_atom": 3.35, "band_gap_eV": 0.0, "states_at_fermi_level_per_eV_per_atom": 0.25, "unenhanced_sommerfeld_coefficient_mJ_per_K2_per_mol_of_atoms": 0.6, "density_g_per_cm3": 7.21, "volume_Å3_per_atom": 27.46, "magnetic_order": "none", "formation_energy_with_spin_orbit_eV_per_atom": -0.613, "band_gap_with_spin_orbit_eV": 0.0, "states_at_fermi_level_with_spin_orbit_per_eV_per_atom": 0.26, "dimensions_of_bonding": 3, "is_polar": false, "nearest_neighbours_Å": {"Au–Sn": 2.86, "Mg–Sn": 2.86, "Ba–Sn": 3.67}, "neighbours": {"Ba": "8 Sn at 3.67 Å, 4 Mg at 3.85 Å and 4 Au at 3.85 Å", "Mg": "4 Sn at 2.86 Å, 4 Au at 3.37 Å and 4 Ba at 3.85 Å", "Au": "4 Sn at 2.86 Å, 4 Mg at 3.37 Å and 4 Ba at 3.85 Å", "Sn": "2 Mg at 2.86 Å, 2 Au at 2.86 Å, 1 Sn at 2.91 Å and 4 Ba at 3.67 Å"}, "lowest_mixture_of_other_formulas": [{"formula": "BaSn2", "space_group": "P-3m1", "share_of_atoms": 0.6, "formation_energy_eV_per_atom": -0.696, "structure_is_from": "the Materials Project"}, {"formula": "MgAu", "space_group": "Pm-3m", "share_of_atoms": 0.4, "formation_energy_eV_per_atom": -0.61, "structure_is_from": "the Materials Project"}], "energy_above_that_mixture_meV_per_atom": 54}, "notes_on_the_results": {"notes": ["No moments survive from a start with parallel spins."]}, "run_times": {"relaxation_and_ground_state": ["The learned potential PET-MAD, first guess at the structure, which DFT may not use (5 atoms): 12 s on 4 vCPUs (AMD EPYC).", "r²SCAN single point, 4 runs (5 atoms): from 6 s (75 k-points, spin-polarised) to 17 s (800 k-points) on 4 vCPUs, summing to 39 s.", "r²SCAN relaxation (5 atoms, 256 k-points, 5 steps): 12 s on 4 vCPUs (AMD EPYC).", "r²SCAN single point with band energies (5 atoms, 400 k-points, bands at 153 k-points): 32 s on 4 vCPUs (Intel Xeon).", "r²SCAN single point with density of states (5 atoms, 147 k-points, 1,176-point k-mesh for the density of states): 20 s on 4 vCPUs (Intel Xeon).", "r²SCAN+SOC single point with density of states (5 atoms, 147 k-points, 1,176-point k-mesh for the density of states): 11 s on 16 vCPUs (AMD EPYC).", "Together these used 11 vCPU-minutes."]}}